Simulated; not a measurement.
{"formula": "SrCaPd2Zn2", "space_group": "P-3m1", "property": "plasma frequency and Fermi velocity", "method": {"name": "r²SCAN", "program": "The DFT code and BoltzTraP2 26.3.1", "known_error": "In our tests on 28 metals, its plasma frequencies missed the measured ones by 13% in the median and were mostly too high, most of all in the magnets Fe and FeSn, at 1.7 and 2.6 times the measured."}, "notes": ["BoltzTraP2 interpolated the bands from 493 irreducible k-points. The sums over the Fermi surface are at 300 K, without spin–orbit coupling. The plasma frequency is Drude's, unscreened. All electrons are taken to have one mean free path λ, which isn't calculated. Correlations that make electrons heavier are left out."], "structure": {"cell": {"a": 4.382, "c": 8.071}, "sites": [["Sr", "1a", 0, 0, 0], ["Ca", "1b", 0, 0, 0.5], ["Pd", "2d", "1/3", "2/3", 0.2743], ["Zn", "2d", "1/3", "2/3", 0.7254]], "relaxed_in": "r²SCAN", "starting_structure": "a calculated one from the Alexandria database"}, "values": {"plasma_frequency_eV": 5.13, "rms_fermi_velocity_1e5_m_per_s": 7.82, "resistivity_times_mean_free_path_1e-16_ohm_m2": 15.4, "lowest_plasma_frequency_eV": 3.22, "highest_plasma_frequency_eV": 5.86, "resistivity_times_mean_free_path_along_best_axis_1e-16_ohm_m2": 12.5, "resistivity_times_mean_free_path_along_worst_axis_1e-16_ohm_m2": 28.5}, "ground_state": {"method": "r²SCAN", "program": "dft", "energy_above_hull_meV_per_atom": 22, "magnetic_order": "none"}, "notes_on_the_results": {"notes": ["The plasma frequency is 5.86 eV in the ab plane and 3.22 along c, with a root mean square of 5.13. On their own k-mesh, these sums have 0.37 states per eV and atom at the Fermi level.", "The resistivity times λ is 12.5 × 10⁻¹⁶ Ω m² in the ab plane and 28.5 along c, with a harmonic mean of 15.4."]}, "run_times": {"this_property": ["r²SCAN single point with band energies, 2 runs (6 atoms, 405 k-points): 16 s (bands at 76 k-points) and 16 s (bands at 192 k-points) on 4 vCPUs (AMD EPYC).", "r²SCAN single point with band energies, 3 runs (6 atoms, 405 k-points): from 8 s (bands at 320 k-points) to 9 s (bands at 493 k-points) on 16 vCPUs (AMD EPYC), summing to 25 s.", "BoltzTraP2, band interpolation and Boltzmann transport, 3 runs (6 atoms, 5 bands): from 12 s (76 irreducible k-points) to 14 s (192 irreducible k-points) on 4 vCPUs (AMD EPYC), summing to 39 s.", "Together these used 11 vCPU-minutes."]}}